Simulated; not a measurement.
{"formula": "ScHfIn6", "space_group": "P4/mmm", "property": "relaxed structure and formation energy", "method": {"name": "r²SCAN", "program": "dft", "known_error": "On alloys and other crystals with few anions or none in our tests, it missed measured formation enthalpies by 0.05 eV per atom and volumes by 1.5% on average. Its competing phases and elements may have used any of our builds. Put on one zero, their energies agreed within 0.13 meV per atom in nine of ten, but about one magnetic run in fifty ended in another state."}, "notes": ["A learned potential took the relaxation's first steps, and DFT finished it. No distortion of lower symmetry was looked for, except any that an order of spins or orbitals brings, so the crystal may be unstable against one.", "The values with spin–orbit coupling rest on a further run, with no atom moved. All the others leave it out.", "The hull is built from a list of measured and predicted phases of these elements, in the same method. Most of those were relaxed by a learned potential and then loosely by DFT, which in a few left the potential's cell as it was.", "In our tests the cohesive energies of 22 transition metals missed by 0.4 eV per atom on average, and a compound carries its elements' errors in proportion.", "The states at the Fermi level are averaged over about 0.1 eV.", "A label such as In1 counts that element's sites, in the structure's order.", "The formation energy is relative to hcp Sc (ferromagnetic in r²SCAN, unlike the real metal; the moments lower that metal by about 40 meV per Sc atom), hcp Hf and tetragonal In.", "Our list of phases has no other structure of this formula, so none was compared."], "structure": {"cell": {"a": 4.48, "c": 8.925}, "sites": [["Sc", "1a", 0, 0, 0], ["Hf", "1b", 0, 0, 0.5], ["In", "1c", 0.5, 0.5, 0], ["In", "1d", 0.5, 0.5, 0.5], ["In", "4i", 0, 0.5, 0.2508]], "relaxed_in": "r²SCAN", "before_relaxation": {"source": "a calculated one from the Alexandria database", "space_group": "P4/mmm", "cell": {"a": 4.499, "c": 9.057}, "sites": [["Sc", "1a", 0, 0, 0], ["Hf", "1b", 0, 0, 0.5], ["In", "1c", 0.5, 0.5, 0], ["In", "1d", 0.5, 0.5, 0.5], ["In", "4i", 0, 0.5, 0.2512]]}}, "values": {"formation_energy_eV_per_atom": -0.266, "energy_above_hull_meV_per_atom": 44, "cohesive_energy_eV_per_atom": 3.36, "band_gap_eV": 0.0, "states_at_fermi_level_per_eV_per_atom": 0.31, "unenhanced_sommerfeld_coefficient_mJ_per_K2_per_mol_of_atoms": 0.74, "density_g_per_cm3": 8.46, "volume_Å3_per_atom": 22.39, "magnetic_order": "none", "formation_energy_with_spin_orbit_eV_per_atom": -0.27, "band_gap_with_spin_orbit_eV": 0.0, "states_at_fermi_level_with_spin_orbit_per_eV_per_atom": 0.31, "dimensions_of_bonding": 3, "is_polar": false, "nearest_neighbours_Å": {"Hf–In": 3.16, "In–In": 3.16, "Sc–In": 3.17}, "neighbours": {"Sc": "12 In at 3.17 Å [cuboctahedron]", "Hf": "12 In (8 at 3.16 and 4 at 3.17 Å) [cuboctahedron]", "In1": "8 In at 3.17 Å and 4 Sc at 3.17 Å [cuboctahedron]", "In2": "8 In at 3.16 Å and 4 Hf at 3.17 Å [cuboctahedron]", "In3": "2 Hf at 3.16 Å, 8 In (2 at 3.16 and 6 at 3.17 Å) and 2 Sc at 3.17 Å [cuboctahedron]"}, "lowest_mixture_of_other_formulas": [{"formula": "Hf2In5", "space_group": "P4/mbm", "share_of_atoms": 0.438, "formation_energy_eV_per_atom": -0.251, "structure_is_from": "the Materials Project"}, {"formula": "ScIn4", "space_group": "Im-3m", "share_of_atoms": 0.312, "formation_energy_eV_per_atom": -0.324, "structure_is_from": "our own calculations"}, {"formula": "ScIn3", "space_group": "Pm-3m", "share_of_atoms": 0.25, "formation_energy_eV_per_atom": -0.396, "structure_is_from": "the Materials Project"}], "energy_above_that_mixture_meV_per_atom": 44}, "notes_on_the_results": {"notes": ["No lower state came from starting with parallel or opposed spins."]}, "run_times": {"relaxation_and_ground_state": ["The learned potential PET-MAD, first guess at the structure, which DFT may not use (8 atoms): 13 s on 4 vCPUs (AMD EPYC).", "r²SCAN single point, 11 runs: from 8 s (8 atoms, 196 k-points, light settings) to 36 s (16 atoms, 98 k-points, spin-polarised, light settings) on 4 vCPUs (AMD EPYC), summing to 3.1 min.", "r²SCAN single point (16 atoms, 128 k-points, spin-polarised, light settings): 13 s on 16 vCPUs (AMD EPYC).", "r²SCAN relaxation (8 atoms, 216 k-points, 6 steps): 21 s on 4 vCPUs (AMD EPYC).", "r²SCAN relaxation (8 atoms, 486 k-points, 5 steps): 11 s on 16 vCPUs (AMD EPYC).", "r²SCAN single point with band energies (8 atoms, 294 k-points, bands at 126 k-points): 21 s on 4 vCPUs (AMD EPYC).", "r²SCAN single point with density of states (8 atoms, 128 k-points, 1,024-point k-mesh for the density of states): 17 s on 4 vCPUs (AMD EPYC).", "r²SCAN+SOC single point with density of states (8 atoms, 128 k-points, 1,024-point k-mesh for the density of states): 22 s on 16 vCPUs (AMD EPYC).", "Together these used 30 vCPU-minutes."]}}